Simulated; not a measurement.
{"formula": "SrCuScSe2S", "space_group": "Cmcm", "property": "point defect", "of": {"defect": "Se on S's site"}, "method": {"name": "HSE06 supercell at one k-point, with the atoms held where r²SCAN left them after a search in PBEsol, and corrected for its size", "program": "VASP 6.6.1, with our DFT code for the band gap and the permittivities, and pydefect 0.10.1 for the correction"}, "notes": ["Charges from +2 to −2 were calculated, in a supercell of 60 atoms whose images lie 9.9 Å apart. There, at one mean-value k-point, away from Γ, VASP relaxed 15 defect structures with PBEsol, and then, with r²SCAN, the best at each charge that the defect held. A relaxation stops, often at its first step in the second functional, once it is predicted to gain under 4 meV more in the first or 8 meV in the second, and that gain is counted. One that runs out of steps may have up to 50 meV left. The size correction (after Kumagai and Oba) uses a static permittivity of 14 to 21 by axis.", "VASP then ran HSE06 on one of the defect's structures and on the perfect cell, with the atoms held. Those are the states that were stable in r²SCAN or might become so, and the hybrid hasn't tested any other charge. The valence-band top is the perfect cell's highest level, moved by r²SCAN's step from its k-point to the true top, and the gap of 1.6 eV is HSE06's by our DFT code.", "An electron that might trap itself beside it wasn't sought. Only the nearest neighbours are listed, so longer bonds may be left out.", "The remaining notes are on the crystal's structure and ground state.", "r²SCAN puts Cu's and Ag's filled d levels too high, so such a compound's gap is typically 0.6 to 1.1 eV too narrow, and can close."], "values": {"host_band_gap_eV": 1.62, "stable_charges": [0], "transition_levels": []}, "structure": {"cell": {"a": 3.935, "b": 13.292, "c": 9.914}, "sites": [["Sr", "4c", 0, 0.2606, 0.25], ["Cu", "4c", 0, 0.5253, 0.25], ["Sc", "4a", 0, 0, 0], ["Se", "8f", 0, 0.3635, 0.5564], ["S", "4c", 0, 0.9319, 0.25]], "relaxed_in": "r²SCAN", "starting_structure": "a calculated one from the Open Quantum Materials Database"}, "ground_state": {"method": "r²SCAN", "program": "our DFT code", "energy_above_hull_meV_per_atom": 0, "magnetic_order": "none"}, "notes_on_the_results": {"notes": ["The defect is neutral at every Fermi level, with no level found in the gap. No positive state was found to be stable in the gap. No negative state was found to be stable in the gap.", "Counting from the valence-band top, the study from r²SCAN's energies, in the same gap, has no level in the gap.", "At a charge of 0, it has 2 Cu at 2.46 Å, 2 Sc at 2.71 Å and 2 Sr at 3.05 Å, where S had 2 Cu at 2.33 Å, 2 Sc at 2.64 Å and 2 Sr at 3.01 Å."], "on_the_method": {"known_error": "This sort of defect wasn't checked systematically, but donors' levels deeper than 0.1 eV were 0.3 eV from measured ones on average, and anion vacancies' 0.5 eV."}}, "run_times": {"this_property": ["Our DFT code, r²SCAN single point (12 atoms, 48 k-points): 14 s on 4 vCPUs (Intel Xeon).", "Our DFT code, HSE06 single point with band energies (12 atoms, 81 k-points, bands at 1 k-point): 94 s on 16 vCPUs (AMD EPYC).", "Our DFT code, r²SCAN single point with band energies (12 atoms, 96 k-points, bands at 4 k-points): 33 s on 4 vCPUs (Intel Xeon).", "Our DFT code, r²SCAN DFPT Γ-point phonons, permittivity and Born charges with their ground state (12 atoms, 96 k-points, further k-points of its own for the field's response): 53 s on 16 vCPUs (AMD EPYC).", "pydefect, finite-size charge corrections, 12 runs: 2 to 3 s each on 4 vCPUs (AMD EPYC), summing to 30 s.", "Its runs, timed or not, include those on the perfect crystal, and the semilocal search for the defect's structures."]}}